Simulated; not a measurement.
{"formula": "TlErIn2Br6", "space_group": "R3", "property": "refractive index and optical absorption", "method": {"name": "r²SCAN+rVV10 by independent particles, moved to HSE06's gap, without excitons, local fields, phonons or spin–orbit coupling", "program": "our DFT code", "known_error": "We have no test with 4f electrons held in the core, and in our tests on 54 other crystals with direct gaps over 1.2 eV, it missed the refractive index measured below the gap by 3% on average."}, "notes": ["If p, d or f levels of Tl form a band edge, spin–orbit coupling mixes them, which can brighten a weak or forbidden transition, though not one that parity forbids. The 4f electrons of Er are held in the core, so every transition from or to them is missing, and the real crystal can absorb light below these onsets.", "The onsets share the error of HSE06's gap. In our tests on six semiconductors with 4f electrons in the core, HSE06's gap was narrower than the measured one, mostly an edge of absorption, by 0.35 eV on average and by up to 0.6.", "In our tests on five halides of Tl or Pb, HSE06's gap with the coupling was 0.4 to 1.0 eV narrower than the measured one.", "Coordinates of k are in the reciprocal axes of the conventional cell.", "The remaining notes are on the crystal's structure and ground state.", "Er is calculated as trivalent, with its 4f electrons held in the core, so their moment and levels are left out. Its PAW file is pslibrary's, regenerated with an added f projector that was set by agreement with VASP.", "The gap in r²SCAN+rVV10 is usually too narrow, but the 4f levels that are left out, above all Pr's and Tb's, can really lie inside a wide gap, and make the real one narrower still.", "With spin–orbit coupling a gap in r²SCAN+rVV10 is usually too narrow, so it needn't be nearer the real one than the gap without.", "The ground state's values with spin–orbit coupling are our DFT code's without it, plus the changes that VASP finds in r²SCAN, since our DFT code can't add it with our PAW files that hold 4f electrons in the core."], "caution": "Some of these results are doubtful; see the notes after them.", "structure": {"cell": {"a": 8.27, "c": 17.556}, "sites": [["Tl", "3a", 0, 0, 0], ["Er", "3a", 0, 0, 0.473], ["In", "3a", 0, 0, 0.2372], ["In", "3a", 0, 0, 0.7618], ["Br", "9b", 0.0222, 0.4136, 0.2186], ["Br", "9b", 0.0753, 0.6686, 0.0386]], "relaxed_in": "r²SCAN+rVV10", "starting_structure": "a calculated one from the Alexandria database"}, "values": {"refractive_index_at_long_wavelengths": 2.1, "electronic_permittivity": 4.42, "refractive_index_at_589_nm": 2.21, "refractive_index_at_589_nm_by_polarisation": {"across c": 2.22, "along c": 2.18}, "birefringence_at_long_wavelengths": 0.047, "birefringence_at_589_nm": 0.046, "abbe_number": 14, "onset_of_direct_absorption_at_1_per_μm_eV": 3.65, "onset_above_band_gap_eV": 0.09, "onset_of_direct_absorption_at_10_per_μm_eV": 3.93, "direct_absorption_at_589_nm_per_μm": 0, "efficiency_of_an_ideal_solar_cell_0.5_μm_thick_by_direct_absorption_percent": 0.7}, "ground_state": {"method": "r²SCAN+rVV10", "program": "our DFT code", "energy_above_hull_meV_per_atom": 39, "magnetic_order_without_4f_moments": "none"}, "notes_on_the_results": {"notes": ["Every transition is moved up by 0.47 eV, which makes the least direct gap 3.65 eV, as in HSE06. The band gap in HSE06 is 3.57 eV, and without phonons nothing is absorbed between the two.", "The transition across r²SCAN+rVV10's least direct gap, at a point near k = (0.31, −0.06, 1.44), is weak: its Kane energy 2|p|²/m is 0.74 eV, as a mean over polarisations (0.52 across c and 1.2 along c). The first transition at that point whose mean Kane energy is 1 eV or more lies 0.72 eV higher.", "Up to 11 eV, the mean ε₂, smoothed by 0.1 eV, has peaks of 5.9 at 5.1 eV, 7.4 at 6.1 eV and 2.8 at 9.9 eV.", "Spin–orbit coupling, which is left out, narrows the least direct gap by an estimated 0.17 eV, and may move the onsets by as much.", "The remaining notes are on the crystal's structure and ground state.", "The crystal's relaxation moved far from the starting structure.", "The ground state's band edges weren't searched for again with spin–orbit coupling, so its gap with that may be too wide."]}, "run_times": {"this_property": ["Our DFT code, HSE06 single point with band energies (10 atoms, 3×3×3 k-mesh, bands at 5 k-points): 98 s on 16 vCPUs (Intel Xeon).", "Our DFT code, r²SCAN+rVV10 single point with independent-particle optics (10 atoms, 4×4×4 k-mesh, 111 bands, k·p interpolation between the k-points): 2.0 min on 4 vCPUs (Intel Xeon).", "Our DFT code, r²SCAN+rVV10 single point with independent-particle optics (10 atoms, 4×4×4 k-mesh, 1 k-point for the optics, 30 empty bands): 73 s on 4 vCPUs (Intel Xeon).", "Together these used 39 vCPU-minutes."]}}